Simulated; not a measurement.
{"series": "Guests making the same hops into vacancies of amorphous Ta₃₆Si₁₄N₅₀, in which only the guest changes", "guest": "Mo", "host": "amorphous Ta₃₆Si₁₄N₅₀", "what": "One Mo atom on a site of Ta, hopping into a vacancy of that site's element beside it. A real glass needn't diffuse by vacancies, which can close up, above all when it's warm.", "method": "Plane-wave PAW DFT in our DFT code, in neutral cells at the host's own lattice, with a Gaussian smearing of 0.1 eV and no vibrational terms. r²SCAN relaxed the atoms to about 0.025 eV/Å, and ran climbing-image elastic bands to 0.06, at the one k-point (¼, ¼, ¼) and without the program's default test that a top has only one unstable direction. Its energies are single points with a search for lower electronic states, on a shifted 2×2×2 mesh, with a smooth cutoff centred on 510 eV, and are extrapolated to no smearing. PBEsol and RPBE have the same structures, scaled to the host's volume in that functional, with no relaxation or search of their own, so a very low barrier can come out negative. They start from r²SCAN's state, or for a foreign guest from V to Ni afresh, with a moment on it.", "search": "The learned potential PET-MAD-S 1.6 tried 24 random vacancies, each with up to three of its nearest like atoms. 20 stayed open at both ends of a hop with a barrier, and each took its easiest such hop. r²SCAN ran 12 of them for the host's own atom, and these are among those that it confirmed. So they aren't a fair sample of all its sites, and probably favour that atom over a guest. A guest starts from that atom's band. The potential also relaxed three bowed paths for it, and r²SCAN ran the lowest that went another way, if that was about as low. Other neighbours' hops, and the vacancy's way back round the guest, weren't tried.", "definitions": "The substitution energy is that of exchanging a host atom for the guest, with both elements as reservoirs. It and the binding count from any lower state to which the host relaxed once its atom was put back (host_settled_by_eV). A vacancy's formation energy is against its own element too. The binding is positive where the guest makes the vacancy cheaper to form. The barrier is the path's top over its start. The activation over the host's own atom is the guest's barrier, less that atom's on the same hop and less the binding. An element's reference is its crystal, relaxed in each functional: body-centred cubic Mo; body-centred cubic Ta. A rate is (kT/h) exp(−barrier/kT), with that prefactor assumed, for a guest that is already at the start. It ignores the hop back, and so is no rate of diffusion. Neighbours lie within 0.45 Å of the sum of the two covalent radii. Charges and volumes are Bader's, and are null where the program warned of unstable basins at or beside the guest, and for Be, whose charges proved erratic. Moments are Hirshfeld's, and in a host that is otherwise no magnet a small one on the cell alone may be an artefact. atoms_near lists those within 3.6 Å of the guest, by their x, y and z from it in Å. band is at the one k-point, and gives each image's distance of the guest from its start in Å, and its energy in eV. Of the other bands, an unfinished one was usually stopped as too high, so its top is no saddle, and one to no well ends under 0.05 eV below its top. band's_warnings are the program's own codes. estimated_change_at_a_relaxed_volume_eV comes from the pressures and the bulk modulus, and isn't included in any value.", "lab_check": "This sort of host hasn't been checked. In metallic glasses, changes between guests in the main method's mean activation over the host's own atom missed those in measured activation energies of diffusion by 105% of their size.", "known_errors": "Sites differ, and one guest's barriers in one host scatter by a median 60% of their mean. A missed path leaves a barrier too high. Twice as many bowed paths from another seed moved 48 barriers by a mean of 0.000 eV (0.0% of their mean size). Going from the one k-point to the mesh moved 1309 barriers of voids and vacancies by a mean of 0.05 eV (5% of their mean size), and a 3×3×3 mesh then moved 16 voids' barriers by a mean of 0.02 eV (1% of their mean size). VASP's r²SCAN, on the same structures, differed from 23 barriers by a mean of 0.005 eV (0.5% of their mean size). The test of a top's order left 13 voids' barriers unchanged, 12 of them in metallic glasses. Three more, in trial cells of nitrides, gave no comparison, as the repeat found a lower start. No larger cell was tried.", "the_host": {"cells": "3 periodic cells with no surface, chosen from four or five for a low energy and no strong Bragg peak, though so small a cell can be partly ordered or demixed. Learned potentials quenched them from the melt (NEP89, under 1 GPa, at about 500 K/ps; PET-MAD-S 1.6 at about 200 K/ps), with springs to keep hot anions from pairing. The learned PET-MAD-S 1.6 annealed each briefly and kept whichever of 320 or more local disturbances, swaps of unlike atoms among them, lowered it, and r²SCAN relaxed it to about zero stress. Such a glass can still settle further, and a deposited film can be more porous, less pure or crystalline.", "atoms_in_a_cell": {"N": 56, "Si": 16, "Ta": 40}, "in_r²SCAN_without_spin": {"density_g_cm3": 10.23, "one_cell's_rough_bulk_modulus_GPa": 190, "states_at_the_Fermi_level_per_eV_and_atom": 0.2}}, "over_the_hops": {"on_Ta_sites": {"substitution_energy_eV": {"count": 1, "mean": {"r²SCAN": 0.67, "PBEsol": 0.66, "RPBE": 0.63}, "methods'_agreement_beyond_0.05_eV": {"on_each_member's_sign": {"agree": 1, "disagree": 0}}}, "binding_to_the_vacancy_eV": {"count": 1, "mean": {"r²SCAN": -0.82, "PBEsol": -0.81, "RPBE": -0.76}, "methods'_agreement_beyond_0.05_eV": {"on_each_member's_sign": {"agree": 1, "disagree": 0}}}, "barrier_eV": {"count": 1, "mean": {"r²SCAN": 1.18, "PBEsol": 1.14, "RPBE": 1.2}, "methods'_agreement_beyond_0.05_eV": {"on_each_member's_sign": {"agree": 1, "disagree": 0}}}, "activation_over_the_host's_own_atom_eV": {"count": 1, "mean": {"r²SCAN": 1.0, "PBEsol": 0.97, "RPBE": 0.95}, "methods'_agreement_beyond_0.05_eV": {"on_each_member's_sign": {"agree": 1, "disagree": 0}}}}}, "hops": [{"hop": 1, "cell": 2, "between_sites_of": "Ta", "doubts": ["Some of these results are doubtful; see the notes after them."], "barrier_eV": {"r²SCAN": 1.18, "PBEsol": 1.14, "RPBE": 1.2}, "end_over_start_eV": {"r²SCAN": -0.51, "PBEsol": -0.44, "RPBE": -0.45}, "substitution_energy_eV": {"r²SCAN": 0.67, "PBEsol": 0.66, "RPBE": 0.63}, "binding_to_the_vacancy_eV": {"r²SCAN": -0.82, "PBEsol": -0.81, "RPBE": -0.76}, "activation_over_the_host's_own_atom_eV": {"r²SCAN": 1.0, "PBEsol": 0.97, "RPBE": 0.95}, "barrier_of_the_host's_own_atom_eV": {"r²SCAN": 1.01, "PBEsol": 0.99, "RPBE": 1.01}, "vacancy's_formation_energy_with_no_guest_eV": {"r²SCAN": 2.25, "PBEsol": 2.56, "RPBE": 1.8}, "log10_of_the_hop's_rate_per_s": {"100 °C": {"r²SCAN": -3.1, "PBEsol": -2.6, "RPBE": -3.3, "spread": 0.7}, "400 °C": {"r²SCAN": 4.3, "PBEsol": 4.6, "RPBE": 4.2, "spread": 0.4}}, "in_r²SCAN": {"with_no_vacancy": {"distance_from_the_site_Å": 0.1, "neighbours": {"N": {"count": 5, "shortest_Å": 2.09, "mean_Å": 2.16}, "Ta": {"count": 8, "shortest_Å": 2.67, "mean_Å": 3.07}}, "charge_e": 1.11, "volume_Å³": 12.8, "moment_μB": 0.0}, "at_the_start": {"neighbours": {"N": {"count": 5, "shortest_Å": 1.91, "mean_Å": 2.16}, "Si": {"count": 1, "shortest_Å": 3.09, "mean_Å": 3.09}, "Ta": {"count": 8, "shortest_Å": 2.68, "mean_Å": 3.23}}, "charge_e": 1.41, "volume_Å³": 12.9, "moment_μB": 0.0, "atoms_near": "N 0.78 -1.40 1.05; N -1.45 0.92 1.13; N -1.64 -1.28 -0.71; N 0.91 -0.73 -1.96; N -0.96 1.47 -1.58; Ta 1.67 1.89 0.92; Ta 2.41 0.60 -1.50; Si 0.00 -2.91 1.05; Ta 2.39 -0.63 1.90; Ta -0.52 -2.07 -2.28; Ta -2.56 0.27 -1.81; N 1.76 2.58 -1.01; Si -1.54 2.65 1.47; N 0.04 -3.44 -0.60; N 0.20 3.08 1.63; N 1.37 0.57 3.23; Ta -0.18 3.38 -1.12; N -1.30 -2.62 2.10"}, "at_the_top": {"neighbours": {"N": {"count": 4, "shortest_Å": 1.99, "mean_Å": 2.11}, "Si": {"count": 1, "shortest_Å": 2.77, "mean_Å": 2.77}, "Ta": {"count": 6, "shortest_Å": 2.97, "mean_Å": 3.31}}, "charge_e": 1.51, "volume_Å³": 15.0, "moment_μB": 0.8, "cell's_moment_μB": 0.8, "moment's_size_in_each_method_μB": {"r²SCAN": 0.8, "PBEsol": 0.3, "RPBE": 0.6}, "atoms_near": "N -1.01 1.38 1.02; N -0.76 -0.95 -1.61; N 1.66 -1.15 0.26; N -0.50 -2.03 1.12; Si 0.84 -2.63 0.15; Ta -2.82 0.87 0.31; N -0.32 1.86 -2.35; N 2.04 1.02 2.24; Ta 2.32 2.20 0.19; Ta -1.87 0.64 -2.60; Ta 3.17 -0.25 1.03; Si -1.00 3.13 0.66; N 1.65 -0.37 -3.00; Ta -2.51 -1.91 -1.40; N 0.71 3.41 0.45; N 0.86 -3.08 -1.51"}, "moving_most_across_the_top": "the guest", "at_the_end": {"neighbours": {"N": {"count": 5, "shortest_Å": 1.89, "mean_Å": 2.07}, "Si": {"count": 2, "shortest_Å": 2.86, "mean_Å": 2.87}, "Ta": {"count": 5, "shortest_Å": 3.03, "mean_Å": 3.27}}, "charge_e": 1.86, "volume_Å³": 12.7, "moment_μB": 0.6, "cell's_moment_μB": 0.8, "moment's_size_in_each_method_μB": {"r²SCAN": 0.6, "PBEsol": 0.0, "RPBE": 0.4}}, "jump_Å": 2.44, "neighbours_left_behind": 8, "other_atoms_that_moved_over_1_Å": [], "band": [[0.0, 0.0], [0.6, 0.21], [0.7, 0.3], [1.2], [1.8, 0.71], [2.0, 0.45], [2.1, 0.83], [2.5, -0.26], [2.4, -0.49]], "moved_with_spin": false, "rise_in_the_cell's_pressure_from_start_to_top_GPa": -0.16, "estimated_change_at_a_relaxed_volume_eV": {"barrier": 0.0}}, "notes_on_the_results": {"doubts": ["The single points' electronic states put r²SCAN's barrier about 0.1 eV lower than those in which the atoms were moved."]}}], "run_times": ["r²SCAN relaxations and elastic bands in our DFT code, for a hop into a vacancy, 2 runs (111 atoms): 35 to 51 s each on one H200.", "searches for lower electronic states, and single points in r²SCAN, PBEsol and RPBE, in our DFT code, 5 runs (111 to 112 atoms): 42 to 115 s each on one H200.", "a search for paths on the learned potential PET-MAD-S 1.6 (111 atoms): 505 s on 4 vCPUs (AMD EPYC).", "r²SCAN relaxations in our DFT code, of a guest on the host's site (112 atoms): 126 s on 8 vCPUs (AMD EPYC).", "r²SCAN relaxation of an element's crystal in our DFT code, 2 runs (1 atoms): 9 to 11 s each on 8 vCPUs (AMD EPYC).", "PBEsol relaxation of an element's crystal in our DFT code, 2 runs (1 atoms): 7 to 8 s each on 8 vCPUs (AMD EPYC).", "RPBE relaxation of an element's crystal in our DFT code, 2 runs (1 atoms): 6 to 9 s each on 8 vCPUs (AMD EPYC).", "searches for lower electronic states, and single points in r²SCAN, PBEsol and RPBE, in our DFT code (112 atoms): 43 s on one H100."]}